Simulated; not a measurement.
{"what": "the Cu 2p and O 1s XPS lines at a defect", "defect": "Cu in place of Ga", "passivant": "H", "place": "4.1 Å into the amorphous InGaZnO₄ from interface 1, amorphous InGaZnO₄ under amorphous SiO₂", "stack": "amorphous SiO₂ on amorphous InGaZnO₄ (model 2)", "series": ["XPS lines: H beside an impurity on one Ga site of amorphous InGaZnO₄ (at Ga19) in a stack of amorphous SiO₂ on amorphous InGaZnO₄ (model 2), by the impurity"], "model": "The clean cell has 245 atoms and is 11.0 × 11.0 Å in the plane. It repeats 14 Å of amorphous InGaZnO₄ and 13 Å of amorphous SiO₂, with no vacuum. The periodic stack has 14 Å of amorphous InGaZnO₄ and 13 Å of amorphous SiO₂, with two abrupt interfaces and no hydrogen. Both glasses were melted and quenched together, with walls to keep their cations from mixing, on the learned potential NEP89, and then annealed on the learned potential PET-MAD, while a restraint kept the layers from polarising along the normal. This one was chosen from 8 that r²SCAN relaxed, by their energies, gaps, built-in fields and odd coordinations. r²SCAN aged it by keeping whichever of 280 local disturbances lowered it, and relaxed its atoms and its period at a fixed area. It is one model of many possible local structures.", "method": "XPS binding energies by ΔSCF in VASP 6.6.1, with plane waves to 420 eV and PAW potentials, in the screened hybrid HSE06, the meta-GGA r²SCAN and the GGA PBEsol, each self-consistent. A binding energy is the total energy with one core electron taken from one atom, less the ground state's, with the atoms held. The valence electrons relax about the hole. The hole is spherical and has no spin, and the other core electrons are frozen, so there are no multiplets, spin–orbit splittings, satellites or widths. The structures were relaxed beforehand in our DFT code's HSE06. The runs have the one k-point (¼, ¼, ¼). The electron leaves the cell, and the hole's periodic images are removed by this study's own solution of Komsa and Pasquarello's model, with the layers' calculated optical permittivities. That leaves a lone hole at its nearest interface, with the thick layer on each side going on for ever, and with any layer of under 8.5 Å between them as it is. No layer has free carriers. The defect has the lowest form that a search found near its site, from starts that were built by rule or proposed by learned potentials. It's named as it was built, and its bonds show what it became. Only a few of the added and near atoms have a hole. Most near ones were picked for a bond to an added atom or for the largest change of their potential in our DFT code, so they aren't typical. Each charge has the spin that a search for lower electronic states found in our DFT code, and keeps it with the hole. Of the charges that stayed at the defect, those given are up to three that HSE06 has lowest as the Fermi level crosses the upper half of the gap of amorphous InGaZnO₄, with the one at its top, and the neutral one of a bare O vacancy. None under −4 was tried, and those over +4 only for some impurities and added protons. The defect's own images are removed by that model too, with static permittivities, and its cell is lined up with the clean stack at the far atoms. The PAW files are Cu, Ga_d, H, In_d, O, Si_GW and Zn. VASP's warning from BRMIX comes once, as a charged cell's run starts from neutral atoms' densities, and is harmless there. Where mixing didn't settle, a run went on by direct minimisation, and any error from FEXCP is that first try's.", "known_errors": "Against measurements, this study's HSE06 values (r²SCAN's at metals) were off on average by 0.32 eV (28.4%) in 55 shifts of atoms at interfaces or defects (with the right sign in 50 of the 51 of 0.3 eV or more), 0.33 eV (12.1%) in 16 shifts between layers (with the right sign in 16 of the 16 of 0.3 eV or more) and 0.42 eV (42% of a typical shift of 1 eV) in 38 lines counted from another element's or from a metal's Fermi level. Our marks are 25% with nine right signs in ten for each of the first two groups, and 0.5 eV for the third. By those, the first misses. Without GeO₂'s values, whose miss led us to change Ge's PAW file, the first group was 0.29 eV (26.6%) off, and the first misses. 49 more measured values have no calculated one. A measured peak's assignment to a bonding is itself often inferred, and some were measured on another shell, as Ga's and Ge's 3d. Of the shifts in the first two groups, O's 12 were 0.50 eV (32.1%) off. As a test of the frozen core, HSE06's shifts between gas molecules were set against all-electron ΔSCF in PySCF: Cu 2p wasn't tested; O 1s was, on average over 15 shifts, 0.02 eV (1%) off. In r²SCAN, a cell of twice the area moved six shifts in three clean stacks by up to 0.04 eV (4% of a shift of 1 eV), and a 4 × 4 mesh of k-points by up to 0.01. A shift between two layers includes this model's interface dipole. Its error can only be judged from the band offsets, which have the functional's own error too. In our DFT code's HSE06 its barrier for holes from amorphous InGaZnO₄ into amorphous SiO₂, as a mean over its interfaces, is 0.48 eV (30%) under one laboratory's measurement. Over this study's defects the size checks average 0.02, 0.03 and 0.07 eV at charges 0, ±1 and ±2 (about 9, 3 and 6% of the initial-state changes), though far-reaching forms have none. At ±3 and ±4, where few have one, the correction for the defect's images averages 0.4 eV (25%). No higher charge has one, so those are the least sure. ", "notes": ["With the defect in charge −1, 21 bonds beyond the defect's own atoms have formed or broken, so the changes include a rearrangement of the stack.", "An unpaired electron splits the lines of the atoms that it lies on, and the values are of the mean.", "No value is given where it wasn't run, as r²SCAN's hole had drawn electrons into an empty level. That is so in HSE06 for Cu246 in charge 0.", "No value is given where the hole pulls an empty level under the filled ones, and draws electrons into it, which sudden photoemission need not do. That is so in r²SCAN and PBEsol for Cu246 in charge 0."], "conventions": "A shift is positive where the binding energy is higher, and counts from a layer's mean line in the clean stack: O 1s from that of the amorphous InGaZnO₄. A mean line is that of the layer's regular inner atoms, with their mean initial state and the mean screening of up to three of them. A shift's initial-state part is that of the core's Kohn–Sham level in the ground state, and its final-state part is the rest, which comes from how the hole is screened. Each binding energy is calculated as a difference from the same line in a gas, and put on an absolute scale by the measured O 1s at 539.9 eV in H₂O (as given in Huang, J. Chem. Theory Comput., 20, 7990, 2024). A shift uses no measured value. The valence edge of amorphous InGaZnO₄ is its bulk's, at the layer's middle in the clean stack, in each functional's own bands, and a crystal's includes spin–orbit coupling. Its distance from this cell's last filled level is our DFT code's, with r²SCAN's for PBEsol. A measurement from the Fermi level is higher by that level's height over the edge. An IAO charge is an atom's charge in our DFT code's intrinsic atomic orbitals, in HSE06, without the hole. Atoms keep their numbers in the clean stack. A depth counts from the plane that divides two layers, which an interface's own atoms can lie on either side of. Interface 1 is amorphous InGaZnO₄ under amorphous SiO₂. Interface 2 is amorphous InGaZnO₄ over amorphous SiO₂. Added atoms follow the last. A change is an atom's binding energy with the defect, less its own in the clean stack. Places in Å count from the defect's centre, with z across the layers. In the model of the images the defect is three Gaussian charges of either sign, at that centre and 4 Å above and below it, which add up to its own and are fitted to the far atoms' levels.", "mean_lines_of_the_clean_stack": [{"line": "O 1s", "layer": "amorphous InGaZnO₄", "inner_atoms": 46, "of_which_a_hole_counts_in_the_mean": 3, "shift_eV": "the zero", "O 1s binding energy from the valence edge of amorphous InGaZnO₄, eV": {"HSE06": 527.93, "r²SCAN": 528.75, "PBEsol": 529.07}, "standard_deviation_of_their_initial_state_shifts_in_PBEsol_eV": 0.33, "slope_of_the_layer's_initial_state_shifts_along_z_in_PBEsol_eV_per_nm": -0.07, "part of the line that is screening by the other layers, in the continuum model, eV": 0.04}, {"line": "O 1s", "layer": "amorphous SiO₂", "inner_atoms": 34, "of_which_a_hole_counts_in_the_mean": 3, "shift_eV": {"HSE06": 1.82, "r²SCAN": 1.83, "PBEsol": 1.73}, "O 1s binding energy from the valence edge of amorphous InGaZnO₄, eV": {"HSE06": 529.75, "r²SCAN": 530.58, "PBEsol": 530.8}, "standard_deviation_of_their_initial_state_shifts_in_PBEsol_eV": 0.21, "slope_of_the_layer's_initial_state_shifts_along_z_in_PBEsol_eV_per_nm": -0.48, "part of the line that is screening by the other layers, in the continuum model, eV": -0.09}], "the_same_atoms_in_the_clean_stack": [{"atom": "O126", "place": "3.2 Å into the amorphous InGaZnO₄ from interface 1", "bonds_angstrom": {"Ga6": 1.784, "Zn48": 2.015, "In32": 2.085}, "bond_angles_degrees": [84, 113, 160], "iao_charge": -0.93, "O 1s shift, eV": {"HSE06": -0.35, "r²SCAN": -0.36, "PBEsol": -0.36}, "parts_of_PBEsol's_shift_eV": {"initial_state": -0.48, "final_state": 0.12}}, {"atom": "O106", "place": "2.3 Å into the amorphous InGaZnO₄ from interface 1", "bonds_angstrom": {"Ga19": 1.85, "Zn44": 1.925, "In33": 2.097}, "bond_angles_degrees": [98, 121, 125], "iao_charge": -0.98, "O 1s shift, eV": {"HSE06": 0.07, "r²SCAN": 0.06, "PBEsol": 0.05}, "parts_of_PBEsol's_shift_eV": {"initial_state": -0.13, "final_state": 0.18}}], "with_the_defect": [{"charge": "0", "net_spin_moment_mu_B": 1, "hirshfeld_spins_in_dft's_HSE06": {"O107": 0.11, "Cu246": 0.73}, "Fermi levels at which our DFT code's HSE06 has it lowest of the charges that stayed at the defect, in eV over the valence edge of amorphous InGaZnO₄ where that layer comes nearest, in a gap of 2.62 eV": [0.51, 2.37], "place": "3.6 Å into the amorphous InGaZnO₄ from interface 1", "new_bonds_angstrom": {"Ga6–O202": 2.05, "In28–O106": 2.23, "O107–Cu246": 1.88, "O126–H247": 0.97, "O127–Cu246": 1.83, "O202–Cu246": 1.88}, "atoms_with_a_hole": [{"atom": "Cu246", "which": "added", "place": "4.5 Å into the amorphous InGaZnO₄ from interface 1", "bonds_angstrom": {"O127": 1.834, "O107": 1.88, "O202": 1.884}, "bond_angles_degrees": [102, 103, 152], "iao_charge": 1.29}, {"atom": "O126", "which": "bonded to the added H", "place": "3.2 Å into the amorphous InGaZnO₄ from interface 1", "bonds_angstrom": {"H247": 0.971, "Ga6": 1.986, "Zn48": 2.175, "In32": 2.204}, "iao_charge": -0.79, "O 1s shift, eV": {"HSE06": 1.81, "r²SCAN": 1.77, "PBEsol": 1.57}, "parts_of_PBEsol's_shift_eV": {"initial_state": 0.92, "final_state": 0.65}, "change_eV": {"HSE06": 2.17, "r²SCAN": 2.13, "PBEsol": 1.92}, "parts_of_PBEsol's_change_eV": {"initial_state": 1.4, "final_state": 0.52}}, {"atom": "O106", "which": "2.7 Å from the defect's centre", "place": "1.5 Å into the amorphous InGaZnO₄ from interface 1", "bonds_angstrom": {"Zn44": 1.914, "In33": 2.105, "In28": 2.228}, "bond_angles_degrees": [96, 101, 119], "iao_charge": -1.04, "O 1s shift, eV": {"HSE06": -0.55, "r²SCAN": -0.6, "PBEsol": -0.6}, "parts_of_PBEsol's_shift_eV": {"initial_state": -0.43, "final_state": -0.17}, "change_eV": {"HSE06": -0.62, "r²SCAN": -0.66, "PBEsol": -0.65}, "parts_of_PBEsol's_change_eV": {"initial_state": -0.3, "final_state": -0.35}}], "near_atoms_angstrom": {"O126": [-0.68, -0.82, 0.41], "O107": [0.87, -0.2, -1.61], "Ga6": [-1.52, 0.89, 0.97], "H247": [-1.15, -1.51, 0.9], "Cu246": [1.14, 1.52, -0.9], "In32": [1.15, -1.85, -0.28], "O202": [-0.59, 2.07, -0.43], "Zn48": [-1.06, -0.89, -1.73], "O106": [1.03, 1.53, 2.03], "O120": [-1.61, 0.21, 2.72], "O131": [-3.29, 0.59, 0.28], "O111": [-2.76, -1.84, -1.39], "Ga15": [-1.5, 2.56, -2.05], "O127": [2.88, 1.85, -1.39], "O222": [-0.95, -3.69, 0.61], "Ga20": [-3.74, -1.21, 0.02], "O221": [-3.34, -2.08, 1.57], "In36": [-3.26, -0.99, 3.31], "In23": [-2.89, -4.14, 1.27]}, "PBEsol's initial-state changes of the near atoms' lines, with no hole, eV": {"O126 1s": 1.4, "O107 1s": 0.48, "Ga6 2p": 0.25, "In32 3d": 0.2, "O202 1s": 0.59, "Zn48 2p": 0.36, "O106 1s": -0.3, "O120 1s": -0.38, "O131 1s": 0.13, "O111 1s": 0.15, "Ga15 2p": 0.18, "O127 1s": 0.21, "O222 1s": 0.0, "Ga20 2p": 0.16, "O221 1s": 0.11, "In36 3d": -0.11, "In23 3d": -0.04}}, {"charge": "−1", "net_spin_moment_mu_B": 0, "Fermi levels at which our DFT code's HSE06 has it lowest of the charges that stayed at the defect, in eV over the valence edge of amorphous InGaZnO₄ where that layer comes nearest, in a gap of 2.62 eV": [2.38, 2.62], "place": "3.7 Å into the amorphous InGaZnO₄ from interface 1", "new_bonds_angstrom": {"Ga2–O133": 2.0, "Ga6–O202": 2.0, "Ga17–O215": 1.88, "In24–O212": 2.36, "In27–O107": 2.25, "In30–O230": 2.37, "In32–O222": 2.1, "In40–O78": 2.18, "Zn44–O126": 1.99, "Zn46–O88": 2.24, "Zn55–O80": 1.92, "Zn55–O105": 2.0, "O106–H247": 0.97, "O127–Cu246": 1.82, "O202–Cu246": 1.87, "Cu246–H247": 2.04}, "broken_bonds_angstrom": {"Ga12–O80": 2.78, "Ga17–O191": 2.63, "In21–O178": 2.85, "In34–O222": 3.47, "In40–O214": 3.46, "Zn44–O186": 4.08, "Zn48–O105": 4.26, "Zn55–O133": 3.17, "Zn55–O215": 2.45}, "atoms_with_a_hole": [{"atom": "Cu246", "which": "added", "place": "4.7 Å into the amorphous InGaZnO₄ from interface 1", "bonds_angstrom": {"O127": 1.823, "O202": 1.874, "H247": 2.041}, "bond_angles_degrees": [77, 96, 172], "iao_charge": 0.73, "Cu 2p binding energy from the valence edge of amorphous InGaZnO₄, less that of gaseous CuCl from the vacuum, eV": {"HSE06": -10.28, "r²SCAN": -9.39, "PBEsol": -9.22}}, {"atom": "O126", "which": "2.9 Å from the defect's centre", "place": "3.3 Å into the amorphous InGaZnO₄ from interface 1", "bonds_angstrom": {"Ga6": 1.969, "Zn44": 1.986, "Zn48": 2.043, "In32": 2.356}, "iao_charge": -1.06, "O 1s shift, eV": {"HSE06": -0.25, "r²SCAN": -0.27, "PBEsol": -0.25}, "parts_of_PBEsol's_shift_eV": {"initial_state": -0.13, "final_state": -0.12}, "change_eV": {"HSE06": 0.1, "r²SCAN": 0.1, "PBEsol": 0.1}, "parts_of_PBEsol's_change_eV": {"initial_state": 0.35, "final_state": -0.25}}, {"atom": "O106", "which": "bonded to the added H", "place": "1.8 Å into the amorphous InGaZnO₄ from interface 1", "bonds_angstrom": {"H247": 0.97, "Zn44": 1.943, "In33": 2.153}, "bond_angles_degrees": [101, 103, 143], "iao_charge": -0.9, "O 1s shift, eV": {"HSE06": 1.34, "r²SCAN": 1.26, "PBEsol": 1.09}, "parts_of_PBEsol's_shift_eV": {"initial_state": 0.46, "final_state": 0.63}, "change_eV": {"HSE06": 1.28, "r²SCAN": 1.2, "PBEsol": 1.04}, "parts_of_PBEsol's_change_eV": {"initial_state": 0.59, "final_state": 0.45}}], "near_atoms_angstrom": {"Cu246": [-0.16, 0.1, -1.0], "H247": [0.16, -0.1, 1.0], "O202": [-1.88, 0.26, -0.27], "O106": [0.25, -0.43, 1.91], "O127": [1.6, 0.05, -1.49], "Ga17": [-1.57, 1.95, 1.02], "O215": [-0.55, 2.67, -0.38], "Zn44": [0.02, -2.34, 1.63], "O126": [-1.5, -2.47, 0.37], "O122": [2.22, 1.71, 0.98], "Ga12": [2.89, 0.71, -0.4], "Ga6": [-2.62, -1.01, 1.07], "O113": [-2.52, 0.71, 2.07], "In33": [1.51, 1.05, 2.85], "O78": [-0.07, 2.58, 2.24], "Ga15": [-2.77, 0.86, -1.9], "O89": [-2.5, -0.85, -2.66], "O230": [-1.62, 2.02, -2.85], "Ga3": [2.11, 0.72, -3.2]}, "PBEsol's initial-state changes of the near atoms' lines, with no hole, eV": {"O202 1s": 0.27, "O106 1s": 0.59, "O127 1s": 0.27, "Ga17 2p": 0.07, "O215 1s": 0.15, "Zn44 2p": -0.01, "O126 1s": 0.35, "O122 1s": -0.08, "Ga12 2p": 0.04, "Ga6 2p": 0.19, "O113 1s": -0.22, "In33 3d": -0.31, "O78 1s": -0.27, "Ga15 2p": 0.07, "O89 1s": 0.08, "O230 1s": 0.23, "Ga3 2p": -0.15}}], "agreement_of_the_functionals_on_the_changes": {"margin": 0.1, "all methods": {"on_each_atom's_sign": {"agree": 3, "disagree": 0, "too_close_to_tell": 1}, "on_each_pair's_order": {"agree": 6, "disagree": 0}}, "r²SCAN against HSE06": {"on_each_atom's_sign": {"agree": 3, "disagree": 0, "too_close_to_tell": 1}, "on_each_pair's_order": {"agree": 6, "disagree": 0}, "mean_difference": -0.04, "mean_absolute_difference_as_percent_of_the_mean_size": 3.8, "mean_absolute_difference_in_changes_between_atoms_as_percent_of_their_mean_size": 2.5}, "PBEsol against HSE06": {"on_each_atom's_sign": {"agree": 3, "disagree": 0, "too_close_to_tell": 1}, "on_each_pair's_order": {"agree": 6, "disagree": 0}, "mean_difference": -0.13, "mean_absolute_difference_as_percent_of_the_mean_size": 12.5, "mean_absolute_difference_in_changes_between_atoms_as_percent_of_their_mean_size": 10.1}}, "median minutes for one hole on 32 CPUs, with each functional starting from the last one's orbitals": {"PBEsol": 6.8, "r²SCAN": 7.0, "HSE06": 70.2}, "run_times": ["single points of the ground state in VASP, in PBEsol, then r²SCAN, then HSE06, 3 runs (245 to 246 atoms): 4,567 to 11,084 s each on 32 vCPUs (AMD EPYC, Intel Xeon).", "single points with a core hole in VASP, in PBEsol, then r²SCAN, then HSE06, 13 runs (245 to 246 atoms): 3,062 to 9,734 s each on 32 vCPUs (AMD EPYC, Intel Xeon).", "single points with a core hole in VASP, in PBEsol, then r²SCAN (246 atoms): 2,445 s on 32 vCPUs (Intel Xeon)."]}